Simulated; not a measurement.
{"formula": "MgZn2Se3", "space_group": "Cc", "property": "quasiparticle band gap", "method": {"name": "G₀W₀ from r²SCAN, without phonons or spin–orbit coupling, but for the values that name the coupling", "program": "dft", "known_error": "In our tests on 44 semiconductors without heavy atoms, none an oxide, G₀W₀ from r²SCAN missed the measured band gap by 0.15 eV on average, and was more often too wide."}, "notes": ["For the gap with spin–orbit coupling, each band edge is moved as the coupling moves it in r²SCAN.", "Excitons absorb light below this gap: by some tens of meV in a covalent semiconductor, by up to several tenths of an eV in an oxide, and by 1 to 4 eV where molecular ions or separate groups, such as NO₂⁻ or VO₄³⁻, hold them.", "The DFT code gives the quasiparticle levels, and our own scripts extrapolate them in plane waves and k-points and interpolate them onto a denser mesh of k-points."], "structure": {"cell": {"a": 7.051, "b": 12.238, "c": 7.042, "beta": 109.34}, "sites": [["Mg", "4a", 0, 0.0856, 0], ["Zn", "4a", 0.0007, 0.2527, 0.5005], ["Zn", "4a", 0.0019, 0.4172, 0.0005], ["Se", "4a", 0.37, 0.411, 0.1162], ["Se", "4a", 0.3714, 0.2432, 0.629], ["Se", "4a", 0.3861, 0.0824, 0.1296]], "relaxed_in": "r²SCAN", "starting_structure": "a calculated one from the Alexandria database"}, "values": {"band_gap_eV": 3.26, "gap_type": "direct", "valence_top_at": "Γ", "conduction_bottom_at": "Γ", "least_direct_gap_eV": 3.26, "numerical_error_eV": 0.06, "quasiparticle_weight_at_valence_top": 0.78, "quasiparticle_weight_at_conduction_bottom": 0.81, "gap_between_the_same_states_in_r²SCAN_eV": 2.31, "gap_between_the_same_states_with_bare_exchange_eV": 8.8, "band_gap_with_spin_orbit_eV": 3.14, "least_direct_gap_with_spin_orbit_eV": 3.14}, "ground_state": {"method": "r²SCAN", "program": "dft", "energy_above_hull_meV_per_atom": 13, "band_gap_eV": 2.31, "magnetic_order": "none"}, "notes_on_the_results": {"notes": ["On 24 k-points, with the screening and the empty bands cut off at 100 eV, G₀W₀'s gap is an unconverged 3.20 eV. Extrapolating the mesh, from 8 and 24 points, changes that by +0.04 eV. Extrapolating the basis, by runs with harder PAW files and cutoffs of up to 260 eV on a coarser mesh, and by a remainder that is fitted to higher cutoffs in small cells, changes it by +0.02 eV. The numerical error is about ±0.06 eV, mostly from the basis."]}, "run_times": {"this_property": ["G₀W₀@r²SCAN quasiparticle energies with their ground state, 3 runs (12 atoms): from 11 s (4 k-points, 733 bands, 100 eV screening cutoff) to 24 s (2×2×2 k-mesh, 733 bands, 100 eV screening cutoff) on 4 vCPUs (AMD EPYC), summing to 55 s.", "G₀W₀@r²SCAN quasiparticle energies with their ground state, 2 runs (12 atoms): 23 s (4 k-points, 1,478 bands, 165 eV screening cutoff) and 45 s (24 k-points, 733 bands, 100 eV screening cutoff) on 16 vCPUs (AMD EPYC).", "G₀W₀@r²SCAN quasiparticle energies with their ground state (12 atoms, 4 k-points, 2,827 bands, 260 eV screening cutoff): 30 s on 60 vCPUs (Intel Xeon).", "r²SCAN single point with band energies (12 atoms, 36 k-points, bands at 6 k-points): 12 s on 4 vCPUs (AMD EPYC).", "r²SCAN+SOC single point with band energies (12 atoms, 36 k-points, with a search for the band edges over many further k-points): 22 s on 16 vCPUs (AMD EPYC).", "Together these used 58 vCPU-minutes."]}}